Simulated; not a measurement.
{"formula": "RaYbSi4N7", "space_group": "P6_3mc", "property": "orbital make-up of the electronic states", "method": {"name": "r²SCAN, with Löwdin's projections of the states", "program": "our DFT code", "known_error": "In our tests on 61 crystals, our DFT code and VASP agreed within 0.05 eV on a centre and 1 point on a share nine times in ten, but another choice of orbitals often changes a share by 10 to 60% of itself, and typically moves a centre by 0.1 eV, or by 0.3 for an early metal's d and 0.7 for a metal's p."}, "notes": ["Our DFT code projects the states on free atoms' orbitals, made orthogonal by Löwdin's method, and our own script averages over energy, so counts and shares are approximate.", "A shell's centre is the mean energy of the middle 80% of its filled states, over all its element's atoms, and its marks are the means around their 10% and 90% points. Its count includes its share of the bonds, so a formally empty shell has one too.", "What a shell has below the lowest energy that is counted, as in the 2s bands of N, O and F, is left out, so its count can be short.", "Energies are from the valence-band top, and states are counted down to −12 eV. A shell may have gaps between its marks, so its centre is a mean and needn't be a level. Weight in a distant band can pull a mark far out, and the centre too.", "The shares of the highest filled and the lowest empty state are means over any states that are degenerate with them. Those within 0.3 eV can differ, since a flatter band nearby can outweigh that state.", "The rest of the states lies in shells that aren't named, such as most elements' outer s, or in no orbital, as between the atoms. Most metals' empty p shells aren't projected on, so their neighbours' counts and shares take in part of that weight.", "The empty d shell of Ra is projected on for the shares, and not for the counts.", "The d shells of Ra and Yb are wide enough to take in part of the neighbours' states, so their weight in the filled states can be too high.", "These states are calculated without spin–orbit coupling, which would split Yb 4f.", "The remaining notes are on the crystal's structure and ground state.", "Nearly all the compounds of Ra from which the hull is built are copies of like elements' compounds, so a missing competing phase is likelier than usual.", "r²SCAN binds trivalent Yb too weakly, by about 0.6 eV for each Yb atom beyond its usual error, and divalent YbCl₂ by 0.4, in our tests against measurement. It also puts Yb's filled 4f levels too high, which narrows the gap of a compound of divalent Yb or closes it.", "Beside the open 4f shell of trivalent Ce, Eu or Yb, the gap in r²SCAN usually opens at the 4f levels, and was 4 to 8 times too narrow in our tests on five oxides.", "r²SCAN can choose the wrong magnetic order, or give one to a crystal that really has none."], "caution": "The crystal's structure or ground state is in some doubt; see the notes after the results.", "structure": {"cell": {"a": 6.055, "c": 9.87}, "sites": [["Ra", "2b", "1/3", "2/3", 0], ["Yb", "2b", "1/3", "2/3", 0.3741], ["Si", "2a", 0, 0, 0.4523], ["Si", "6c", 0.1743, 0.8257, 0.6844], ["N", "2a", 0, 0, 0.261], ["N", "6c", 0.1533, 0.8467, 0.5117], ["N", "6c", 0.4881, 0.5119, 0.7378]], "relaxed_in": "r²SCAN", "starting_structure": "a guess, made by putting other elements into another crystal's structure, with its cell estimated from like compounds, by learned potentials and a fit to DFT's volumes"}, "values": {"filled_shells": {"Yb 5d": {"electrons_per_atom": 1.4, "centre_eV": -3.29, "lower_mark_eV": -7.9, "upper_mark_eV": -0.9}, "Yb 4f": {"electrons_per_atom": 13.1, "centre_eV": -1.66, "lower_mark_eV": -2.6, "upper_mark_eV": -0.7}, "Si 3p": {"electrons_per_atom": 1.1, "centre_eV": -4.85, "lower_mark_eV": -7.6, "upper_mark_eV": -2.5}, "N 2p": {"electrons_per_atom": 4.5, "centre_eV": -3.19, "lower_mark_eV": -7.0, "upper_mark_eV": -0.8}}, "shares_within_0.3_eV_of_the_valence_band_top_percent": {"N 2p": 84, "Yb 4f": 8, "Ra 6d": 2, "Yb 5d": 2, "Si 3p": 1, "the rest": 3}, "shares_within_0.3_eV_of_the_conduction_band_bottom_percent": {"Yb 4f": 88, "N 2p": 10, "Si 3p": 1, "the rest": 1}, "shares_of_the_highest_filled_state_percent": {"N 2p": 91, "Yb 4f": 2, "Si 3p": 1, "Ra 6d": 1, "Yb 5d": 1, "the rest": 3}, "shares_of_the_lowest_empty_state_percent": {"Yb 4f": 91, "N 2p": 6, "Si 3p": 1, "the rest": 2}}, "ground_state": {"method": "r²SCAN", "program": "our DFT code", "energy_above_hull_meV_per_atom": 0, "magnetic_order": "antiferromagnetic"}, "notes_on_the_results": {"notes": ["The remaining notes are on the crystal's structure and ground state.", "The ground state's band edges weren't searched for again with spin–orbit coupling, so its gap with that may be too wide."]}, "run_times": {"this_property": ["Our DFT code, r²SCAN single point with density of states, 2 runs (52 atoms, 45 k-points, 324-point k-mesh for the density of states, spin-polarised): 9.8 to 12 min each on 16 vCPUs (Intel Xeon).", "Of these, the runs added for the analysis of the shells (methods run: r²SCAN) used 3.2 vCPU-hours.", "Of these, the runs added for the analysis of the band edges (methods run: r²SCAN) used 2.6 vCPU-hours.", "A calculation may also rest on runs that weren't added for it."]}}